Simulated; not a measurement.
{"material": "amorphous CaMgSi₂O₆", "defect": "Fe in place of Mg", "method": "These results are calculated by density functional theory, in the hybrid HSE06 unless a key names another functional. The film is modelled by 6 periodic cells, with no surface, which were chosen from 8 for a low energy, a wide gap and few dangling bonds. First the learned potential PET-MAD-S 1.6 quenched them from the melt at about 70 K/ps, with springs to keep hot anions from pairing. r²SCAN then aged each by keeping whichever of over 100 local disturbances lowered it, and r²SCAN+rVV10 relaxed it to zero stress. Plain r²SCAN then relaxed its atoms once more. Each site is a random Mg atom of a cell. The film only relaxes about the defect, and isn't melted or annealed with it, so an impurity that was there during growth may be bonded otherwise. Our plane-wave PAW DFT code relaxed each charge at fixed volume and spin, first in r²SCAN (500 eV) from distorted starts and from the neighbouring charges' structures, and then in HSE06 (450 eV) from the best of those, at the k-point (¼, ¼, ¼), with Γ too for the band edges. Spin–orbit coupling and zero-point motion are left out. Charged cells have Kumagai and Oba's correction, and vertical levels that of Gake et al., both in our own code, with the film's dielectric constants from perturbation theory in r²SCAN, at Γ in one to three of its cells.", "known_error": "In our tests, mostly on vacancies, H and main-group guests in oxides and nitrides, a site's thermodynamic level in HSE06 moved by 0.05 eV in VASP at the same structures (root mean square), by 0.2 in a cell four times as large, and by 0.2 with 60% more starts, which moved a mean of six sites by 0.1. Most hardly moved, and a few by 1 eV or more. Those starts moved HSE06's vertical levels by 0.4 eV, and formation energies in both HSE06 and r²SCAN by 0.2, apart from two sites in Si₃N₄. Where we compared them, HSE06's gaps of such cells lay from about 1.5 eV under measured ones (SiO₂ and AlN) to about 1 over (Nb₂O₅), so whether a level near an edge is in a real film's gap isn't settled.", "check_against_measurements": "In HSE06, eleven vertical levels in amorphous oxides were 0.9 eV from measured absorption, photoemission and detrapping energies (root mean square), which misses our bar of 0.6, though an absorption also has the attraction that these leave out. The error in a change was 1.2 eV, against 2.1 for predicting none. HSE06's thermodynamic levels in two silicate glasses failed against redox potentials in melts: under 80% of pairs were in order, and changes were worse than predicting none. A melt compensates each charge and these cells don't, and the errors follow the defect's charge, by about 1 eV for each unit.", "warnings": ["Some of these results are doubtful; see the notes after them."], "definitions": "A level is the Fermi level at which two relaxed charges are equal in energy, whatever barrier lies between them. A vertical level keeps the atoms of its first charge, and has no attraction between electron and hole. Each method's edges are its own highest filled and lowest empty levels of the same cell with nothing added. They can be tail states, and they and the film's own traps can lie on the miscoordinated atoms that a fast quench leaves. U is the level at which a charge gains an electron less that at which it loses one. It is given only at sites where every carrier is on or beside the defect, and the spin on the Fe changes in both steps with no bond between anions made or broken, so its mean needn't be the difference of the mean levels. A carrier counts as spread if under about half of it lies in a sphere of 15 atoms' volume. So small a cell can't hold a shallow, hydrogen-like state. A state with no unpaired electron is spin-restricted. Each method has its own state of each charge, which is the lowest that it found, except that one with a spread carrier has to be 0.7 eV lower to count, and one with a carrier trapped elsewhere 0.5 eV. Charges that weren't tried can be lower, as the film itself can trap further carriers. A bond is any contact within 0.45 Å of the covalent radii's sum that no third atom bridges at over 80°. Formation energies have the Fermi level at the method's own valence edge, and exchange atoms with bcc Fe and hcp Mg. They leave out what the glass itself gained, where undoing the defect shows a gain. If the Fe held all the change, its formal valence would be the charge plus 2. An atom's spin or share is that in its Voronoi cell.", "charges_tried": ["+2", "+1", "0", "−1"], "site": "6 of 6", "place_angstrom": [3.11, 7.76, 7.46], "bonds_of_the_Mg_that_was_there_in_r2scan": "O at 1.98, O at 1.99, O at 2.03, O at 2.04, O at 2.11 Å", "the_host_cells_atoms_by_number_of_bonds_in_r2scan": {"Ca": {"5": 3, "6": 7, "7": 1}, "Mg": {"4": 8, "5": 2, "6": 1}, "O": {"2": 9, "3": 46, "4": 11}, "Si": {"4": 22}}, "structure_before_relaxing_made_from_the_r2scan_host": {"lattice_angstrom": [[10.848, 0.107, -0.087], [0.106, 11.406, -0.366], [-0.085, -0.363, 11.692]], "positions_angstrom": {"Ca1": [5.95, 3.29, 5.07], "Ca2": [5.22, 10.77, 1.3], "Ca3": [7.24, 5.53, -0.56], "Ca4": [2.15, 2.2, 0.49], "Ca5": [1.87, 5.41, 1.4], "Ca6": [9.53, 8.4, 4.98], "Ca7": [5.25, 1.36, 11.22], "Ca8": [1.21, 5.0, 5.74], "Ca9": [5.76, 8.97, 9.88], "Ca10": [7.33, 5.93, 3.85], "Ca11": [3.5, 9.4, 4.65], "Mg12": [7.43, 0.61, 6.26], "Mg13": [6.41, 8.55, 6.41], "Mg14": [5.19, 4.6, 1.7], "Mg15": [0.28, 10.61, 3.89], "Mg16": [2.89, 1.53, 5.75], "Mg17": [1.35, 9.65, 8.87], "Mg18": [8.44, 0.85, 3.5], "Mg19": [8.37, 2.0, 9.43], "Mg20": [9.94, 1.36, 0.88], "Mg21": [2.69, 7.43, 10.3], "O22": [7.23, 9.54, 2.05], "O23": [7.4, 11.0, 4.23], "O24": [8.64, 0.61, 7.81], "O25": [0.51, 4.76, 10.9], "O26": [10.37, 0.91, 2.98], "O27": [9.91, 2.98, 6.94], "O28": [7.12, 8.36, 4.53], "O29": [8.22, 8.76, 7.06], "O30": [2.56, 4.81, 9.3], "O31": [5.64, 5.95, 7.33], "O32": [5.11, 4.92, 9.82], "O33": [3.75, -0.16, 6.28], "O34": [10.92, 7.16, 6.32], "O35": [5.29, 5.46, 4.81], "O36": [3.23, 7.79, 2.33], "O37": [10.57, 3.15, 4.46], "O38": [0.44, 0.68, 7.78], "O39": [0.65, 7.32, 1.82], "O40": [6.5, 10.77, 11.04], "O41": [1.49, 7.6, 8.61], "O42": [5.5, 6.47, 1.45], "O43": [10.85, 3.17, 0.55], "O44": [3.58, 2.86, 10.76], "O45": [4.27, 3.14, 8.16], "O46": [10.12, 10.62, 5.55], "O47": [4.35, 0.62, 8.75], "O48": [0.25, 5.27, 8.25], "O49": [8.22, 9.53, 9.67], "O50": [8.72, 0.71, 10.82], "O51": [8.24, 1.99, 5.09], "O52": [4.58, 7.87, 5.95], "O53": [5.59, 9.86, 7.59], "O54": [1.76, 9.83, 1.5], "O55": [0.67, 2.85, 9.12], "O56": [6.72, 6.88, 9.64], "O57": [1.98, 9.24, 10.62], "O58": [10.33, 9.99, 8.13], "O59": [3.3, 0.18, 0.55], "O60": [1.65, 2.42, 2.84], "O61": [6.43, 2.09, 9.34], "O62": [0.76, 0.38, 0.29], "O63": [8.37, 4.58, 5.34], "O64": [2.96, 9.75, 7.81], "O65": [4.72, 8.77, 0.21], "O66": [1.71, 2.83, 6.69], "O67": [3.19, 6.63, 0.09], "O68": [1.4, 8.93, 3.88], "O69": [2.03, 4.86, 3.68], "O70": [9.37, 6.78, 3.26], "O71": [8.89, 3.75, 10.47], "O72": [4.22, 7.35, 9.05], "O73": [3.73, 2.81, 4.48], "O74": [3.47, 3.8, 1.87], "O75": [8.32, 2.03, 1.91], "O76": [9.69, 9.71, 2.88], "O77": [9.69, 5.56, 0.92], "O78": [5.89, 1.69, 6.73], "O79": [5.75, 1.53, 1.85], "O80": [1.33, 0.76, 4.81], "O81": [6.48, 3.62, 0.48], "O82": [9.77, 7.55, 8.81], "O83": [6.57, 3.86, 2.96], "O84": [8.99, 10.64, 0.47], "O85": [5.14, 9.88, 3.39], "O86": [3.08, 5.96, 6.5], "O87": [9.06, 8.03, 0.89], "Si88": [10.09, 11.24, 7.02], "Si89": [5.32, 1.87, 8.21], "Si90": [6.71, 9.66, 3.63], "Si91": [0.54, 1.79, 3.84], "Si92": [1.72, 8.47, 2.37], "Si93": [4.22, 10.71, 7.4], "Si94": [6.87, 2.7, 1.81], "Si95": [9.21, 3.24, 5.44], "Si96": [8.09, 10.74, 10.79], "Si97": [10.15, 4.39, -0.18], "Si98": [1.0, 4.41, 9.39], "Si99": [9.89, 6.95, 1.78], "Si100": [5.43, 6.27, 8.92], "Si101": [2.03, 10.71, 0.11], "Si102": [9.04, 8.93, 8.41], "Si103": [8.79, 9.48, 1.6], "Si104": [0.16, 6.88, 7.98], "Si105": [0.5, 2.3, 7.57], "Si106": [4.27, 7.45, 1.01], "Si107": [4.6, 6.21, 6.03], "Si108": [2.83, 3.51, 3.35], "Si109": [3.86, 3.86, 9.56], "Fe110": [3.11, 7.76, 7.46]}}, "gap_in_hse06_ev": 5.56, "gap_in_r2scan_ev": 4.44, "levels": [{"charges": "+2/+1", "above_valence_edge_in_hse06_ev": 0.22, "below_conduction_edge_in_hse06_ev": 5.34, "above_valence_edge_in_r2scan_ev": -0.46, "notes_on_hse06": ["Here a carrier lies mainly on the film's atoms beyond the defect's first neighbours at charge +2, in a trap that the film has anyway or that the defect made."]}, {"charges": "+1/0", "above_valence_edge_in_hse06_ev": 1.91, "below_conduction_edge_in_hse06_ev": 3.66, "above_valence_edge_in_r2scan_ev": 1.37}, {"charges": "0/−1", "above_valence_edge_in_hse06_ev": 5.03, "below_conduction_edge_in_hse06_ev": 0.54, "above_valence_edge_in_r2scan_ev": 3.9}], "vertical_levels": [{"from_charge": "+1", "to_charge": "0", "above_valence_edge_in_hse06_ev": 3.26, "below_conduction_edge_in_hse06_ev": 2.3}, {"from_charge": "0", "to_charge": "+1", "above_valence_edge_in_hse06_ev": 0.62, "below_conduction_edge_in_hse06_ev": 4.94}, {"from_charge": "0", "to_charge": "−1", "above_valence_edge_in_hse06_ev": 6.25, "below_conduction_edge_in_hse06_ev": -0.68, "notes_on_hse06": ["Here it lies within the conduction band."]}, {"from_charge": "−1", "to_charge": "0", "above_valence_edge_in_hse06_ev": 3.31, "below_conduction_edge_in_hse06_ev": 2.25}], "u_by_charge_in_hse06_ev": {"0": 3.12}, "states_in_hse06": [{"charge": "+2", "unpaired_electrons": 4, "carriers": "some trapped elsewhere in the film", "lowest_of_the_charges_tried_at_fermi_levels": "below 0.22 eV", "formation_energy_in_r2scan_ev": 2.63, "correction_included_in_hse06_ev": 0.97, "bonds_of_the_added_Fe": "O at 1.91, O at 1.93, O at 1.95, O at 1.96, O at 2.09 Å", "atoms_with_most_spin": [{"atom": "Fe110", "spin": 4.26}, {"atom": "O79", "spin": -0.69, "from_the_added_atom_angstrom": 8.0, "bonds": "Si at 1.67, Ca at 2.41, Ca at 2.56 Å"}, {"atom": "O75", "spin": -0.29, "from_the_added_atom_angstrom": 9.2, "bonds": "Si at 1.60, Mg at 2.03, Mg at 2.19 Å"}, {"atom": "O86", "spin": 0.17, "from_the_added_atom_angstrom": 1.9, "bonds": "Si at 1.64, Fe at 1.93, Ca at 2.33 Å"}], "other_minima": [{"uncorrected_energy_over_this_in_hse06_ev": 0.0, "unpaired_electrons": 6}, {"uncorrected_energy_over_this_in_hse06_ev": 0.57, "unpaired_electrons": 2}], "unpaired_electrons_tried_in_either_method": [0, 2, 4, 6], "starts": {"HSE06": 6, "r²SCAN": 19}, "largest_force_ev_per_angstrom": 0.016, "relaxed_positions_of_atoms_that_moved_over_0.15_angstrom": {"Ca2": [5.17, 10.61, 1.26], "Mg18": [8.51, 0.64, 3.61], "Mg21": [2.77, 7.56, 10.37], "O31": [5.58, 5.82, 7.31], "O43": [10.72, 3.12, 0.62], "O54": [1.79, 9.78, 1.36], "O57": [2.1, 9.38, 10.49], "O64": [2.99, 9.67, 7.68], "O65": [4.65, 8.71, 0.08], "O75": [8.13, 1.77, 1.96], "O76": [9.62, 9.87, 2.91], "O79": [5.83, 1.46, 1.99]}}, {"charge": "+1", "unpaired_electrons": 5, "carriers": "on or beside the defect", "lowest_of_the_charges_tried_at_fermi_levels": "above 0.22 eV and below 1.91 eV", "formation_energy_in_r2scan_ev": 2.17, "correction_included_in_hse06_ev": 0.31, "bonds_of_the_added_Fe": "O at 1.92, O at 1.93, O at 1.95, O at 1.97, O at 2.09 Å", "atoms_with_most_spin": [{"atom": "Fe110", "spin": 4.26}, {"atom": "O86", "spin": 0.17, "from_the_added_atom_angstrom": 1.9, "bonds": "Si at 1.64, Fe at 1.95, Ca at 2.34 Å"}, {"atom": "O72", "spin": 0.15, "from_the_added_atom_angstrom": 1.9, "bonds": "Si at 1.66, Fe at 1.92, Mg at 2.02, Ca at 2.44 Å"}, {"atom": "O41", "spin": 0.13, "from_the_added_atom_angstrom": 1.9, "bonds": "Si at 1.66, Fe at 1.93, Mg at 2.11, Mg at 2.31 Å"}], "other_minima": [{"uncorrected_energy_over_this_in_hse06_ev": 0.54, "unpaired_electrons": 3}], "unpaired_electrons_tried_in_either_method": [1, 3, 5], "starts": {"HSE06": 2, "r²SCAN": 11}, "largest_force_ev_per_angstrom": 0.038, "relaxed_positions_of_atoms_that_moved_over_0.15_angstrom": {"Mg21": [2.83, 7.59, 10.48]}}, {"charge": "0", "unpaired_electrons": 4, "carriers": "on or beside the defect", "lowest_of_the_charges_tried_at_fermi_levels": "above 1.91 eV and below 5.03 eV", "formation_energy_in_r2scan_ev": 3.54, "bonds_of_the_added_Fe": "O at 2.00, O at 2.03, O at 2.07, O at 2.08, O at 2.23 Å", "atoms_with_most_spin": [{"atom": "Fe110", "spin": 3.68}], "unpaired_electrons_tried_in_either_method": [0, 2, 4], "starts": {"HSE06": 1, "r²SCAN": 13}, "largest_force_ev_per_angstrom": 0.037}, {"charge": "−1", "unpaired_electrons": 3, "carriers": "on or beside the defect", "lowest_of_the_charges_tried_at_fermi_levels": "above 5.03 eV", "formation_energy_in_r2scan_ev": 7.44, "correction_included_in_hse06_ev": 0.14, "bonds_of_the_added_Fe": "O at 2.04, O at 2.09, O at 2.13, O at 2.17, O at 2.18, Ca at 2.92 Å", "atoms_with_most_spin": [{"atom": "Fe110", "spin": 3.25}, {"atom": "Ca11", "spin": -0.13, "from_the_added_atom_angstrom": 2.9, "bonds": "O at 2.20, O at 2.29, O at 2.35, O at 2.38, Fe at 2.92 Å"}, {"atom": "Mg17", "spin": -0.12, "from_the_added_atom_angstrom": 2.6, "bonds": "O at 1.94, O at 2.09, O at 2.09, O at 2.10 Å"}], "other_minima": [{"uncorrected_energy_over_this_in_hse06_ev": 0.1, "unpaired_electrons": 3}, {"uncorrected_energy_over_this_in_hse06_ev": 0.5, "unpaired_electrons": 5}], "unpaired_electrons_tried_in_either_method": [1, 3, 5], "starts": {"HSE06": 3, "r²SCAN": 14}, "largest_force_ev_per_angstrom": 0.032, "relaxed_positions_of_atoms_that_moved_over_0.15_angstrom": {"Ca3": [7.25, 5.37, -0.69], "Ca11": [3.49, 9.38, 4.81], "Mg12": [7.25, 0.44, 6.36], "Mg13": [6.61, 8.69, 6.26], "Mg17": [1.63, 9.65, 8.55], "O28": [7.24, 8.35, 4.41], "O31": [5.55, 5.73, 7.39], "O33": [3.56, -0.06, 6.44], "O47": [4.69, 0.68, 8.8], "O52": [4.9, 7.87, 6.0], "O53": [6.0, 10.39, 6.9], "O54": [1.81, 9.75, 1.32], "O57": [1.96, 9.32, 10.43], "O61": [6.56, 2.37, 9.31], "O64": [3.68, 9.75, 8.2], "O68": [1.47, 9.03, 3.78], "O75": [8.25, 1.89, 1.95], "O78": [5.93, 1.83, 6.72], "O86": [3.11, 6.11, 6.31], "Si89": [5.45, 2.04, 8.22], "Si93": [4.51, 10.87, 7.35], "Fe110": [3.15, 7.89, 7.31]}}], "notes_on_the_results": {"warnings": ["HSE06 often shares a hole between two O in silica, as at five of our six sites of Al there, where spin resonance finds it on one."]}}